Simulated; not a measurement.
{"formula": "Mn3GeC", "space_group": "Pm-3m", "property": "surface energy and work function", "of": {"face": "(1 1 1)", "terminations": ["C, with Mn3Ge at 1.14 Å beneath it as cut", "Mn3Ge, with C at 1.14 Å beneath it as cut"]}, "method": {"name": "r²SCAN on a slab", "program": "dft", "known_error": "In our r²SCAN tests on four faces of Fe and Ni, work functions were 0.25 to 1.0 eV too low, and Fe's mean surface energy matched measurement; other magnets' are untested."}, "notes": ["The slab was started in the crystal's magnetic order, and no other was tried at the face.", "The surface stress is rough: in our test on one face of a metal, it went from 0.8 to 1.9 N/m with the mesh and the thickness.", "The moments are sizes, for each element's outermost atoms, however deep those lie. Each is within a sphere whose radius is about 0.4 of its atom's shortest bond, so a change in that bond at the face changes the value by that alone.", "The cut breaks 21.5 Mn–Ge (2.78 to 2.87 Å), 21.5 Mn–Mn (2.78 to 2.87 Å) and 10.7 Mn–C (2.00 Å) bonds per nm², for the two new faces together.", "The slab's two sides differ, so its energy and stress are their means, and any pair of numbers is in the order of the terminations.", "The slab is bare and stoichiometric. A learned potential (PET-OMat) chose its cut and starting positions, from which r²SCAN relaxed it, with its middle held. A reconstruction may have been missed, and no other thickness was tried.", "The remaining notes are on the crystal's structure and ground state.", "A real form can lie above another if it is made at high pressure or temperature. DFT can also misrank two forms, as r²SCAN puts rutile above anatase, and hcp Co above bcc.", "r²SCAN can give a metal moments that are too large, or that the real one lacks, and can choose the wrong order."], "caution": "The crystal's structure or ground state is in some doubt; see the notes after the results.", "structure": {"cell": {"a": 3.998}, "sites": [["Mn", "3c", 0, 0.5, 0.5], ["Ge", "1a", 0, 0, 0], ["C", "1b", 0.5, 0.5, 0.5]], "relaxed_in": "r²SCAN", "starting_structure": "a calculated one from the Materials Project", "slab": {"atoms": 30, "thickness_A": 13.7, "surface_cell": {"a": 5.57, "b": 5.74, "gamma": 61.0}}}, "values": {"mean_surface_energy_J_per_m2": 1.67, "work_function_eV": [4.94, 4.26], "mean_tensile_surface_stress_averaged_over_directions_N_per_m": 1.8, "outer_atoms_move_out_from_slab_middle_A": [{"C": -0.18}, {"Mn": {"least": -0.03, "greatest": 0.1}, "Ge": 0.02}], "moment_within_spheres_of_topmost_atoms_μB": [{"Mn": {"least": 2.74, "greatest": 3.22}}, {"Mn": 3.49}], "their_moment_within_spheres_in_the_crystal_μB": [{"Mn": 3.0}, {"Mn": 3.0}]}, "ground_state": {"method": "r²SCAN", "program": "dft", "energy_above_hull_meV_per_atom": 53, "magnetic_order": "antiferromagnetic"}, "notes_on_the_results": {"notes": ["Another cut of this face gives 1.64 J/m².", "The remaining notes are on the crystal's structure and ground state.", "The crystal lies 53 meV per atom above another structure of this formula, one built by analogy with a form of V₃GeC, in space group Cmcm.", "In its magnetic order, a distortion strains the crystal by up to 2.9%, which is averaged out in the structure that is given."]}, "run_times": {"this_property": ["The learned potential PET-OMat, first guess at the structure, which DFT may not use (10 atoms): 9 s on 4 vCPUs (AMD EPYC).", "The learned potential PET-OMat, screening and relaxations of candidate slabs, 3 runs (at most 96 atoms): from 77 s (1 face) to 2.9 min (7 faces) on 16 vCPUs (AMD EPYC), summing to 5.6 min.", "r²SCAN relaxation in a fixed cell, 4 runs (spin-polarised, cell with vacuum): from 58 s (30 atoms, 49 k-points, 6 steps) to 10 min (60 atoms, 28 k-points, 10 steps) on 16 vCPUs (AMD EPYC), summing to 14 min.", "r²SCAN single point, 8 runs (spin-polarised): from 54 s (10 atoms, 1,700 k-points) to 5.4 min (60 atoms, 60 k-points, cell with vacuum) on 16 vCPUs (AMD EPYC), summing to 17 min.", "Together these used 9.9 vCPU-hours.", "These runs were for 4 cuts of its faces together."]}}